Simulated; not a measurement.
{"formula": "La2SiO5", "space_group": "C2/c", "property": "surface energy and band edges", "of": {"face": "(0 0 1)", "termination": "La, with O at 0.23 Å beneath it as cut"}, "method": {"name": "r²SCAN on a slab, with HSE06 for the band edges that are marked so", "program": "dft", "known_error": "In our tests on ten faces, ionisation energies were on average 0.4 eV off in HSE06 and 0.8 in r²SCAN, and up to 1.1 and 1.7 too low (MgO), and seven faces' affinities 0.3 and 0.4 eV off on average, and up to 0.9 and 1.2; the surface energy is untested."}, "notes": ["The band edges are the crystal's own, and leave out the face's states in the gap.", "The cut breaks 15.3 La–O (2.39 to 2.50 Å) bonds per nm², for the two new faces together.", "The slab is bare and stoichiometric. A learned potential (PET-OMat) chose its cut and starting positions, from which r²SCAN relaxed it, with its middle held. A reconstruction may have been missed.", "The remaining notes are on the crystal's structure and ground state.", "The gap in r²SCAN is typically 20 to 30% too narrow, by our tests."], "caution": "The crystal's structure or ground state is in some doubt; see the notes after the results.", "structure": {"cell": {"a": 14.846, "b": 7.052, "c": 11.072, "beta": 121.6}, "sites": [["La", "8f", 0.0369, 0.2495, 0.4628], ["La", "8f", 0.1461, 0.1235, 0.8313], ["Si", "8f", 0.1787, 0.4153, 0.3126], ["O", "8f", 0.0167, 0.0891, 0.8947], ["O", "8f", 0.0964, 0.5143, 0.1589], ["O", "8f", 0.118, 0.2203, 0.3124], ["O", "8f", 0.1913, 0.4448, 0.9386], ["O", "8f", 0.2067, 0.13, 0.6649]], "relaxed_in": "r²SCAN", "starting_structure": "a calculated one from the Alexandria database", "slab": {"atoms": 96, "thickness_A": 28.3, "surface_cell": {"a": 7.05, "b": 8.22, "gamma": 115.4}}}, "values": {"surface_energy_J_per_m2": 0.99, "ionisation_energy_eV": 5.07, "electron_affinity_eV": -0.06, "ionisation_energy_hse06_eV": 5.74, "electron_affinity_hse06_eV": -0.54, "filled_surface_states_above_valence_top_eV": 0.13, "tensile_surface_stress_averaged_over_directions_N_per_m": 0.3, "outer_atoms_move_out_from_slab_middle_A": {"La": -0.37}}, "ground_state": {"method": "r²SCAN", "program": "dft", "energy_above_hull_meV_per_atom": 23, "magnetic_order": "none"}, "notes_on_the_results": {"notes": ["The slab's lowest empty level lies 0.7 eV below the crystal's conduction band. It isn't counted as a state of the face, since it is bound by under 0.7 eV, if at all, and so probably spreads into the vacuum.", "The remaining notes are on the crystal's structure and ground state.", "The crystal lies 23 meV per atom above another structure of this formula, one from the Materials Project in space group P2_1/c."]}, "run_times": {"this_property": ["The learned potential PET-OMat, first guess at the structure, which DFT may not use (32 atoms): 14 s on 4 vCPUs (AMD EPYC).", "The learned potential PET-OMat, screening and relaxations of candidate slabs, 4 runs: from 2.5 min (at most 128 atoms, 1 face) to 11 min (at most 128 atoms, 13 faces) on 16 vCPUs, summing to 24 min.", "r²SCAN relaxation in a fixed cell, 7 runs (cell with vacuum): from 37 s (64 atoms, 6 k-points, 6 steps) to 3.1 min (96 atoms, 9 k-points, 9 steps) on 16 vCPUs (AMD EPYC), summing to 8.8 min.", "r²SCAN single point, 10 runs: from 12 s (32 atoms, 36 k-points) to 67 s (96 atoms, 9 k-points, cell with vacuum) on 16 vCPUs (AMD EPYC), summing to 4.9 min.", "r²SCAN single point, 3 runs: from 23 s (32 atoms, 3×3×3 k-mesh) to 43 s (64 atoms, 2 k-points, cell with vacuum) on 4 vCPUs (AMD EPYC), summing to 98 s.", "r²SCAN single point with band energies, 3 runs (96 atoms, cell with vacuum): from 90 s (6 k-points, bands at 14 k-points) to 2.5 min (9 k-points, bands at 15 k-points) on 16 vCPUs (AMD EPYC), summing to 6.2 min.", "r²SCAN single point with band energies, 2 runs (32 atoms, bands at 1 k-point): 19 s (12 k-points) and 21 s (18 k-points) on 4 vCPUs (AMD EPYC).", "HSE06 single point with band energies (32 atoms, 12 k-points, bands at 1 k-point): 27 s on 16 vCPUs (AMD EPYC).", "HSE06 single point, 3 runs (64 atoms, cell with vacuum): from 33 min (2 k-points) to 1.9 h (4 k-points) on 16 vCPUs (AMD EPYC), summing to 3.6 h.", "Together these used 70 vCPU-hours.", "These runs were for 4 cuts of its faces together."]}}